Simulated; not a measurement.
{"formula": "Zn2TeSe", "space_group": "P3m1", "property": "vacancy", "of": {"defect": "Te vacancy", "charge": 0}, "method": {"name": "r²SCAN+rVV10 supercell, relaxed in a fixed cell", "program": "dft", "known_error": "In 25 pure metals the vacancy's energy was 0.3 eV from the measured one on average and up to 1.1 eV off, and five vacancies other than O's in compounds with a gap were 0.2 to 1.1 eV too low; no alloy or metallic compound was checked, and of magnetic compounds only two oxides, whose O vacancies were 0.3 and 0.9 eV too high."}, "notes": ["It is in a supercell of 72 atoms that repeats every 12.4 Å.", "In the compound the chemical potential of Te is at most its element's, and wherever it is lower, the vacancy costs less by as much.", "Only the neutral defect was calculated, though in a crystal with a gap a charged one may cost less.", "The values leave out spin–orbit coupling.", "The remaining notes are on the crystal's structure and ground state.", "Without spin–orbit coupling, a narrow gap in r²SCAN+rVV10 of a compound of Sb, Te, Hg or Tl can be too wide as well as too narrow.", "With spin–orbit coupling a gap in r²SCAN+rVV10 is usually too narrow, so it needn't be nearer the real one than the gap without."], "caution": "Some of these results are doubtful; see the notes after them.", "values": {"formation_energy_with_its_atom_put_in_its_element_eV": 2.99, "element_as": "trigonal Te (space group P3_121)", "change_of_net_moment_muB": 0.0}, "structure": {"cell": {"a": 4.139, "c": 6.809}, "sites": [["Zn", "1a", 0, 0, 0], ["Zn", "1b", "1/3", "2/3", 0.4679], ["Te", "1a", 0, 0, 0.613], ["Se", "1b", "1/3", "2/3", 0.1092]], "relaxed_in": "r²SCAN+rVV10", "starting_structure": "a calculated one from the Alexandria database"}, "ground_state": {"method": "r²SCAN+rVV10", "program": "dft", "energy_above_hull_meV_per_atom": 36, "magnetic_order": "none"}, "notes_on_the_results": {"notes": ["With no atom moved, it would take 4.18 eV in a run without spin, and perhaps far less with spin.", "Relaxing moves the nearest atoms: 4 Zn by between 0.68 Å inwards and 0.56 Å outwards. The distances that shorten by 0.4 Å or more, to under 3.6 Å, are 3 Zn–Zn from 4.14 to 2.86 Å, 1 Te–Zn from 4.17 to 3.51 Å and 3 Zn–Zn from 3.98 to 3.57 Å.", "The crystal's gap in r²SCAN+rVV10 is 1.00 eV, and the vacancy leaves no level deep in it, and no free electrons or holes. Its filled levels lie in the valence band or near it, so any electrons that it frees lie that low, which doesn't rule out a deep donor.", "A learned potential (PET-OMat) gave DFT its first guess. It also pushed the atoms around this vacancy to look for other minima, and the lowest that it reached in that way led DFT to a higher form. From the undistorted crystal, DFT reached the same energy. Also relaxed: the same site from a pushed guess, 0.39 eV higher (its largest move is Zn's 1.36 Å and its shortest new contact is Zn–Zn at 2.48 Å).", "The remaining notes are on the crystal's structure and ground state.", "Another structure of this formula, one from Alexandria in space group I-42d, lies 22 meV per atom below the crystal."]}, "run_times": {"this_property": ["The learned potential PET-OMat, relaxations of a supercell with a vacancy (71 atoms, 1 defect position): 34 s on 16 vCPUs (Intel Xeon).", "r²SCAN+rVV10 relaxation in a fixed cell, 4 runs (9 k-points): from 39 s (72 atoms, 5 steps) to 3.1 min (71 atoms, 7 steps) on 16 vCPUs (Intel Xeon), summing to 5.8 min.", "r²SCAN+rVV10 single point, 8 runs (71 atoms): from 55 s (9 k-points) to 2.3 min (9 k-points, spin-polarised) on 16 vCPUs (Intel Xeon), summing to 12 min.", "r²SCAN+rVV10 single point, 2 runs (4 atoms): 7 s (486 k-points) and 8 s (162 k-points) on 4 vCPUs (Intel Xeon).", "Together these used 4.9 vCPU-hours.", "Its runs, timed or not, include those on the perfect crystal, but not any shared ones behind its element's energy."]}}